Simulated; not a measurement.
{"formula": "CsNaOsCl6", "space_group": "C2", "property": "relaxed structure and formation energy", "method": {"name": "r²SCAN+rVV10", "program": "dft"}, "notes": ["A learned potential took the relaxation's first steps, and DFT finished it. No distortion of lower symmetry was looked for, except any that an order of spins or orbitals brings, so the crystal may be unstable against one.", "The values with spin–orbit coupling rest on a further run, with no atom moved and the spins started along c. All the others leave it out.", "The hull is built from a list of measured and predicted phases of these elements, in the same method. Most of those were relaxed by a learned potential and then loosely by DFT, which in a few left the potential's cell as it was.", "In our tests the cohesive energies of 22 transition metals missed by 0.4 eV per atom on average, and a compound carries its elements' errors in proportion.", "A label such as Cl1 counts that element's sites, in the structure's order.", "The formation energy is relative to bcc Cs, bcc Na, hcp Os and Cl₂ molecules.", "Our list of phases has no other structure of this formula, so none was compared.", "Its gap is called direct or indirect in the zone of the magnetic cell, which is twice as large as the crystal's primitive cell and folds its bands.", "Without a U, the gap in r²SCAN+rVV10 of a compound with moments on an open d shell can be several times too narrow.", "The magnetic orders were compared without spin–orbit coupling, which is strong on Os, and can change which is lowest.", "r²SCAN+rVV10 can choose the wrong magnetic order, or give one to a crystal that really has none."], "caution": "Some of these results are doubtful; see the notes after them.", "structure": {"cell": {"a": 6.925, "b": 11.151, "c": 7.477, "beta": 91.93}, "sites": [["Cs", "2a", 0, 0, 0], ["Na", "2b", 0, 0.6843, 0.5], ["Os", "2b", 0, 0.3334, 0.5], ["Cl", "4c", 0.1492, 0.4835, 0.6726], ["Cl", "4c", 0.1595, 0.1891, 0.6761], ["Cl", "4c", 0.2433, 0.8281, 0.6993]], "relaxed_in": "r²SCAN+rVV10", "before_relaxation": {"source": "a calculated one from the Alexandria database", "space_group": "P312", "cell": {"a": 6.932, "c": 7.495}, "sites": [["Cs", "1a", 0, 0, 0], ["Na", "1d", "1/3", "2/3", 0.5], ["Os", "1f", "2/3", "1/3", 0.5], ["Cl", "6l", 0.395, 0.0516, 0.6821]]}}, "values": {"formation_energy_eV_per_atom": -1.369, "energy_above_hull_meV_per_atom": 81, "cohesive_energy_eV_per_atom": 3.41, "band_gap_eV": 0.51, "gap_is_direct": true, "least_direct_gap_eV": 0.51, "density_g_per_cm3": 3.22, "volume_Å3_per_atom": 32.06, "magnetic_order": "antiferromagnetic", "kind_of_order_is_decided_in_this_method": true, "net_moment_μB_per_formula_unit": 0.0, "formation_energy_with_spin_orbit_eV_per_atom": -1.378, "band_gap_with_spin_orbit_eV": 0.48, "dimensions_of_bonding": 3, "is_polar": true, "nearest_neighbours_Å": {"Os–Cl": 2.33, "Na–Cl": 2.73, "Cs–Cl": 3.4}, "neighbours": {"Cs": "6 Cl (2 at 3.40, 2 at 3.42 and 2 at 3.44 Å)", "Na": "6 Cl (2 at 2.73, 2 at 2.74 and 2 at 2.77 Å) [NaCl₆ octahedron, angles 72 to 108°]", "Os": "6 Cl (4 at 2.33 and 2 at 2.36 Å) [OsCl₆ octahedron]", "Cl1": "1 Os at 2.33 Å, 1 Na at 2.77 Å and 1 Cs at 3.40 Å", "Cl2": "1 Os at 2.33 Å, 1 Na at 2.74 Å and 1 Cs at 3.42 Å", "Cl3": "1 Os at 2.36 Å, 1 Na at 2.73 Å and 1 Cs at 3.44 Å"}, "shortest_distances_of_other_pairs_Å": {"Na–Os": 3.84}, "lowest_mixture_of_other_formulas": [{"formula": "Cs2OsCl6", "space_group": "I4/mmm", "share_of_atoms": 0.5, "formation_energy_eV_per_atom": -1.555, "structure_is_by_analogy": true}, {"formula": "Na2OsCl6", "space_group": "P2_1/c", "share_of_atoms": 0.5, "formation_energy_eV_per_atom": -1.344, "structure_is_from": "Alexandria"}], "energy_above_that_mixture_meV_per_atom": 81}, "notes_on_the_results": {"notes": ["The crystal's relaxation began in space group P312 with 9 atoms in the primitive cell, and didn't keep that symmetry.", "Through its 6 Cl, Na shares edges with 3 Os. Through its 6 Cl, Os shares edges with 3 Na. That count leaves out Cs.", "By the formula's charges, its Os has four 5d electrons, and in an octahedron spin–orbit coupling usually leaves such an ion with no moment (J = 0). So the real crystal may well have no moments on Os, and no order of them. In our tests K₂OsBr₆ and Ba₂YIrO₆ kept their moments even with the coupling, though both are really non-magnetic (Warzanowski et al., doi:10.1103/PhysRevB.108.125120, 2023; and Hammerath et al., arXiv:1707.06027, 2017)."], "on_the_method": {"known_error": "On compounds with a large volume per atom in our tests, it missed measured formation enthalpies by 0.06 eV per atom and volumes by 1.7% on average. Its competing phases and elements may have used any of our builds. Put on one zero, their energies agreed within 0.13 meV per atom in nine of ten, but about one magnetic run in fifty ended in another state."}}, "run_times": {"relaxation_and_ground_state": ["The learned potential PET-MAD, first guess at the structure, which DFT may not use (9 atoms): 11 s on 4 vCPUs (AMD EPYC).", "r²SCAN+rVV10 single point, 4 runs (9 atoms, spin-polarised): from 38 s (5×5×5 k-mesh, light settings) to 46 s (48 k-points) on 4 vCPUs (Intel Xeon), summing to 2.8 min.", "r²SCAN+rVV10 single point, 4 runs (spin-polarised): from 12 s (9 atoms, 180 k-points, light settings) to 33 s (9 atoms, 448 k-points) on 16 vCPUs (Intel Xeon), summing to 80 s.", "r²SCAN+rVV10 relaxation (9 atoms, 150 k-points, spin-polarised, 6 steps): 88 s on 16 vCPUs (Intel Xeon).", "r²SCAN+rVV10 single point (9 atoms, 5×5×5 k-mesh, light settings): 16 s on 4 vCPUs (Intel Xeon).", "r²SCAN+rVV10 single point, 8 runs (spin-polarised): from 12 s (9 atoms, 81 k-points, light settings) to 54 s (18 atoms, 96 k-points, light settings) on 16 vCPUs (Intel Xeon), summing to 4.3 min.", "r²SCAN+rVV10 relaxation, 2 runs (spin-polarised, 9 steps): 67 s (9 atoms, 60 k-points) and 93 s (18 atoms, 36 k-points) on 16 vCPUs (Intel Xeon).", "r²SCAN+rVV10 single point with band energies, 3 runs (18 atoms, spin-polarised): from 24 s (24 k-points, bands at 9 k-points) to 96 s (75 k-points, bands at 88 k-points) on 16 vCPUs, summing to 2.4 min.", "r²SCAN+rVV10+SOC single point with band energies (18 atoms, 24 k-points, bands at 9 k-points): 64 s on 16 vCPUs (Intel Xeon).", "Together these used 3.8 vCPU-hours."]}}